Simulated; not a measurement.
{"formula": "Ca4Mn4O11", "space_group": "P2_1", "property": "orbital make-up of the electronic states", "method": {"name": "r²SCAN+U (U = 1.7 eV on Mn), with Löwdin's projections of the states", "program": "our DFT code", "known_error": "In our tests on eleven compounds of Cr to Ni, VASP's U, which acts on other orbitals than our DFT code's, gave the d states 1 to 9 points more of the valence edge, in one made the lowest empty state another band's, and moved the d states' centre up by up to 0.4 eV and the anion's p down by up to 0.6 in the five where those were compared, while another choice of orbitals often changes a share by 10 to 60% of itself."}, "notes": ["Our DFT code projects the states on free atoms' orbitals, made orthogonal by Löwdin's method, and our own script averages over energy, so counts and shares are approximate.", "A shell's centre is the mean energy of the middle 80% of its filled states, over all its element's atoms, and its marks are the means around their 10% and 90% points. Its count includes its share of the bonds, so a formally empty shell has one too.", "What a shell has below the lowest energy that is counted, as in the 2s bands of N, O and F, is left out, so its count can be short.", "Energies are from the valence-band top, and states are counted down to −12 eV. A shell may have gaps between its marks, so its centre is a mean and needn't be a level. Weight in a distant band can pull a mark far out, and the centre too.", "The U lowers the filled states of the shell that it acts on and raises the empty ones, so these figures depend on its size.", "The shares of the highest filled and the lowest empty state are means over any states that are degenerate with them. Those within 0.3 eV can differ, since a flatter band nearby can outweigh that state.", "The rest of the states lies in shells that aren't named, such as most elements' outer s, or in no orbital, as between the atoms. Most metals' empty p shells aren't projected on, so their neighbours' counts and shares take in part of that weight.", "The empty d shell of Ca is projected on for the shares, and not for the counts.", "The d shell of Ca is wide enough to take in part of the neighbours' states, so its weight in the filled states can be too high.", "The remaining notes are on the crystal's structure and ground state.", "In our tests on oxides, the gap in r²SCAN with a U missed measured ones by 0.5 eV on average, and was about as often too wide as too narrow.", "r²SCAN+U can choose the wrong magnetic order, or give one to a crystal that really has none."], "caution": "The crystal's structure or ground state is in some doubt; see the notes after the results.", "values": {"filled_shells": {"Mn 3d": {"electrons_per_atom": 4.9, "centre_eV": -3.8, "lower_mark_eV": -5.6, "upper_mark_eV": -0.9}, "O 2p": {"electrons_per_atom": 5.1, "centre_eV": -2.64, "lower_mark_eV": -5.2, "upper_mark_eV": -0.7}}, "shares_within_0.3_eV_of_the_valence_band_top_percent": {"O 2p": 59, "Mn 3d": 34, "Ca 3d": 2, "the rest": 6}, "shares_within_0.3_eV_of_the_conduction_band_bottom_percent": {"Mn 3d": 67, "O 2p": 24, "Ca 3d": 1, "the rest": 8}, "shares_of_the_highest_filled_state_percent": {"O 2p": 61, "Mn 3d": 32, "Ca 3d": 1, "the rest": 5}, "shares_of_the_lowest_empty_state_percent": {"Mn 3d": 72, "O 2p": 19, "Ca 3d": 1, "the rest": 8}}, "structure": {"cell": {"a": 7.435, "b": 5.37, "c": 10.609, "beta": 90.21}, "sites": [["Ca", "2a", 0.0009, 0, 0.382], ["Ca", "2a", 0.0131, 0.4794, 0.115], ["Ca", "2a", 0.4886, 0.391, 0.1223], ["Ca", "2a", 0.4903, 0.9349, 0.3827], ["Mn", "2a", 0.2464, 0.9421, 0.1272], ["Mn", "2a", 0.2467, 0.4564, 0.3695], ["Mn", "2a", 0.2493, 0.4577, 0.8751], ["Mn", "2a", 0.2494, 0.9471, 0.6211], ["O", "2a", 0.0039, 0.938, 0.6654], ["O", "2a", 0.0048, 0.4226, 0.8338], ["O", "2a", 0.2112, 0.7449, 0.9867], ["O", "2a", 0.2144, 0.7333, 0.4702], ["O", "2a", 0.2179, 0.2235, 0.0136], ["O", "2a", 0.2187, 0.2476, 0.5235], ["O", "2a", 0.2832, 0.1606, 0.2687], ["O", "2a", 0.2832, 0.6497, 0.2244], ["O", "2a", 0.293, 0.6714, 0.7342], ["O", "2a", 0.4996, 0.9857, 0.6017], ["O", "2a", 0.5004, 0.4376, 0.9029]], "relaxed_in": "r²SCAN+U (U = 1.7 eV on Mn)", "starting_structure": "a calculated one from the Materials Project"}, "ground_state": {"method": "r²SCAN+U", "program": "our DFT code", "energy_above_hull_meV_per_atom": 52, "magnetic_order": "antiferromagnetic"}, "notes_on_the_results": {"notes": ["The remaining notes are on the crystal's structure and ground state.", "In rougher runs, whose k-points may differ, another magnetic order lies only 1.0 meV per Mn below the one that is given, and has a gap in r²SCAN+U that is about 0.7 eV narrower.", "The electrons with a U may settle in several states, and this is the lowest that a search found in this cell."]}, "run_times": {"this_property": ["Our DFT code, r²SCAN+U single point with density of states, 2 runs (38 atoms, 60 k-points, 528-point k-mesh for the density of states, spin-polarised): 11 to 12 min each on 16 vCPUs (AMD EPYC).", "Of these, the runs added for the analysis of the shells (methods run: r²SCAN+U) used 2.9 vCPU-hours.", "Of these, the runs added for the analysis of the band edges (methods run: r²SCAN+U) used 3.3 vCPU-hours.", "A calculation may also rest on runs that weren't added for it."]}}